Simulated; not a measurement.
{"formula": "Sr2ScGaS5", "space_group": "Cmc2_1", "property": "point defect", "of": {"defect": "Sr vacancy", "site": ["Sr", "4a", 0, 0.1177, 0]}, "method": {"name": "HSE06 supercell at one k-point, with the atoms held where r²SCAN left them after a search in PBEsol, and corrected for its size", "program": "VASP 6.6.1, with our DFT code for the band gap and the permittivities, and pydefect 0.10.1 for the correction"}, "notes": ["At a charge of 0 or above, the vacancy's holes can bond the anions around it in many ways. So further starting structures brought those anions together, or moved one towards the empty site. The most promising new structures, if any, were also relaxed in r²SCAN, and count where it finds them clearly lower. A still lower one isn't ruled out.", "Only the nearest neighbours are listed, so longer bonds may be left out.", "The remaining notes are on the crystal's structure and ground state.", "The gap in r²SCAN is typically 20 to 30% too narrow, by our tests."], "caution": "Some of these results are doubtful; see the notes after them.", "values": {"host_band_gap_eV": 2.93, "stable_charges": [2, 0, -2], "further_charges_may_be_stable": true, "transition_levels": [{"charges": "+2/0", "above_valence_band_eV": 0.64, "below_conduction_band_eV": 2.29}, {"charges": "0/-2", "above_valence_band_eV": 1.09, "below_conduction_band_eV": 1.84}]}, "structure": {"cell": {"a": 3.861, "b": 17.436, "c": 12.265}, "sites": [["Sr", "4a", 0, 0.1177, 0], ["Sr", "4a", 0, 0.1299, 0.3634], ["Sc", "4a", 0, 0.2101, 0.6566], ["Ga", "4a", 0, 0.4404, 0.2476], ["S", "4a", 0, 0.0502, 0.6421], ["S", "4a", 0, 0.2919, 0.0191], ["S", "4a", 0, 0.3131, 0.3046], ["S", "4a", 0, 0.3509, 0.678], ["S", "4a", 0, 0.4989, 0.9062]], "relaxed_in": "r²SCAN", "starting_structure": "a calculated one from the Alexandria database"}, "ground_state": {"method": "r²SCAN", "program": "our DFT code", "energy_above_hull_meV_per_atom": 13, "magnetic_order": "none"}, "notes_on_the_results": {"notes": ["Charges from +4 to −2 were calculated, in a supercell of 54 atoms whose images lie 10.5 Å apart. There, at one mean-value k-point, away from Γ, VASP relaxed 60 defect structures with PBEsol, and then, with r²SCAN, the best at each charge that the defect held. A relaxation stops, often at its first step in the second functional, once it is predicted to gain under 4 meV more in the first or 8 meV in the second, and that gain is counted. One that runs out of steps may have up to 50 meV left. The size correction (after Kumagai and Oba) uses a static permittivity of 12.9 to 14.4 by axis. Of two sites it is on the one that is lowest at a charge of −2, by 0.13 eV in PBEsol. Its other charges were started only there, and on another site its levels may differ.", "VASP then ran HSE06 on seven of the defect's structures and on the perfect cell, with the atoms held. Those are the states that were stable in r²SCAN or might become so, and the hybrid hasn't tested any other charge. The valence-band top is the perfect cell's highest level, moved by r²SCAN's step from its k-point to the true top, and the gap of 2.9 eV is HSE06's by our DFT code.", "A hybrid can put a charge's structures and spins in another order than r²SCAN does, and tends to favour bonds between anions. So any other one that r²SCAN had relaxed was to be repeated too, if by r²SCAN's differences of energy it would come within 0.2 eV of being stable in HSE06, within 0.5 eV at a charge that HSE06 hadn't yet run, or within 0.8 eV where it has more such bonds than r²SCAN's choice. One such state at a charge of +3 was left out, since r²SCAN holds its carriers only loosely. It may be stable all the same. No other came so near.", "As the Fermi level rises through the gap, the defect's charge goes from +2 to 0, then −2. (+2/0) lies 0.64 eV above the valence-band top and 2.29 eV below the conduction-band bottom. It takes more than one electron at once (negative U), and there the charge +1 lies 0.33 eV higher. (0/−2) lies 1.09 eV above the valence-band top and 1.84 eV below the conduction-band bottom. It takes more than one electron at once (negative U), and there the charge −1 lies 0.42 eV higher.", "At a charge of −2, its 8 nearest S (at first 2.97 to 3.41 Å away) move about 0.05 Å outwards. At a charge of 0, one S atom nearby moves 1.3 Å towards the site, and then has 1 S at 2.09 Å and 1 Sc at 2.52 Å. At a charge of +2, one S atom nearby moves 2.2 Å towards the site, and then has 2 S at 2.08 Å.", "Where this defect's charge is +4, +2 or +1, an atom has left its site, or a carrier lies some way off, so the defect has no clear centre. The size correction's point charge is then put at whichever of several places, among the defect's parts, makes the correction largest. One point charge describes so extended a defect only roughly, so those energies and their levels are less sure.", "HSE06 often makes so wide a gap too narrow, by a few tenths of an eV or, in the widest, by over 2 eV, so levels may lie further from one edge or both than is given, and one just inside the true gap may be missed."], "on_the_method": {"known_error": "This sort of defect wasn't checked systematically, but donors' levels deeper than 0.1 eV were 0.3 eV from measured ones on average, and anion vacancies' 0.5 eV."}}, "run_times": {"this_property": ["Our DFT code, r²SCAN single point (18 atoms, 24 k-points): 8 s on 4 vCPUs (AMD EPYC).", "Our DFT code, HSE06 single point (18 atoms, 24 k-points): 2.7 min on 16 vCPUs (Intel Xeon).", "Our DFT code, r²SCAN single point with band energies (18 atoms, 81 k-points, bands at 4 k-points): 87 s on 4 vCPUs (Intel Xeon).", "Our DFT code, r²SCAN DFPT Γ-point phonons, permittivity and Born charges with their ground state (18 atoms, 40 k-points, further k-points of its own for the field's response): 88 s on 16 vCPUs (AMD EPYC).", "pydefect, finite-size charge corrections, 62 runs: 2 to 6 s each on 4 vCPUs (AMD EPYC), summing to 2.3 min.", "Its runs, timed or not, include those on the perfect crystal, and the semilocal search for the defect's structures."]}}